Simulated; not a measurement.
{"formula": "BaSrYCu4O8", "space_group": "Amm2", "property": "orbital make-up of the electronic states", "method": {"name": "r²SCAN, with Löwdin's projections of the states", "program": "our DFT code", "known_error": "In our tests on 61 crystals, our DFT code and VASP agreed within 0.05 eV on a centre and 1 point on a share nine times in ten, but another choice of orbitals often changes a share by 10 to 60% of itself, and typically moves a centre by 0.1 eV, or by 0.3 for an early metal's d and 0.7 for a metal's p."}, "notes": ["Our DFT code projects the states on free atoms' orbitals, made orthogonal by Löwdin's method, and our own script averages over energy, so counts and shares are approximate.", "A shell's centre is the mean energy of the middle 80% of its filled states, over all its element's atoms, and its marks are the means around their 10% and 90% points. Its count includes its share of the bonds, so a formally empty shell has one too.", "What a shell has below the lowest energy that is counted, as in the 2s bands of N, O and F, is left out, so its count can be short.", "Energies are from the Fermi level, and states are counted down to −12 eV, or −17 for Ba 5p. A shell may have gaps between its marks, so its centre is a mean and needn't be a level. Weight in a distant band can pull a mark far out, and the centre too.", "Densities of states are of both spins, and are converged to about 5%, except beside narrow peaks and in dips. Those at the Fermi level are averaged over about 0.1 eV, so beside a steep edge they take in its tail.", "The rest of the states lies in shells that aren't named, such as most elements' outer s, or in no orbital, as between the atoms. Most metals' empty p shells aren't projected on, so their neighbours' counts and shares take in part of that weight.", "The empty d shells of Ba and Sr are projected on for the shares, and not for the counts.", "The d shells of Ba, Sr and Y are wide enough to take in part of the neighbours' states, so their weight in the filled states and at the Fermi level can be too high.", "These states are calculated without spin–orbit coupling, which would split Ba 5p.", "The remaining notes are on the crystal's structure and ground state.", "Without a U, r²SCAN can turn an insulating oxide or halide with moments into a metal.", "r²SCAN can give a metal moments that are too large, or that the real one lacks, and can choose the wrong order."], "values": {"filled_shells": {"Ba 5p": {"electrons_per_atom": 5.9, "centre_eV": -11.39, "lower_mark_eV": -11.8, "upper_mark_eV": -10.0}, "Y 4d": {"electrons_per_atom": 1.2, "centre_eV": -3.88, "lower_mark_eV": -6.1, "upper_mark_eV": -1.7}, "Cu 3d": {"electrons_per_atom": 9.2, "centre_eV": -2.91, "lower_mark_eV": -5.3, "upper_mark_eV": -1.2}, "O 2p": {"electrons_per_atom": 5.1, "centre_eV": -3.33, "lower_mark_eV": -5.9, "upper_mark_eV": -1.1}}, "states_at_the_fermi_level_per_eV_per_atom": 0.16, "mean_states_per_eV_per_atom_in_ranges_from_the_fermi_level": {"−1.5 to 0 eV": 0.69, "−0.3 to 0 eV": 0.2, "0 to 0.3 eV": 0.13, "0 to 1.5 eV": 0.18}, "shares_at_the_fermi_level_percent": {"O 2p": 45, "Cu 3d": 45, "Sr 4d": 1, "the rest": 8}, "states_at_the_fermi_level_per_eV_per_atom_of_its_element": {"Ba 5d": 0.012, "Sr 4d": 0.012, "Y 4d": 0.006, "Cu 3d": 0.27, "O 2p": 0.13}}, "structure": {"cell": {"a": 3.801, "b": 3.844, "c": 26.808}, "sites": [["Ba", "2a", 0, 0, 0], ["Sr", "2a", 0, 0, 0.2695], ["Y", "2a", 0, 0, 0.1374], ["Cu", "2b", 0.5, 0, 0.4209], ["Cu", "2b", 0.5, 0, 0.5757], ["Cu", "2b", 0.5, 0, 0.6995], ["Cu", "2b", 0.5, 0, 0.8465], ["O", "2a", 0, 0, 0.5846], ["O", "2a", 0, 0, 0.6915], ["O", "2b", 0.5, 0, 0.0845], ["O", "2b", 0.5, 0, 0.1919], ["O", "2b", 0.5, 0, 0.3506], ["O", "2b", 0.5, 0, 0.489], ["O", "2b", 0.5, 0, 0.7791], ["O", "2b", 0.5, 0, 0.9161]], "relaxed_in": "r²SCAN", "starting_structure": "a calculated one from the Materials Project"}, "ground_state": {"method": "r²SCAN", "program": "our DFT code", "energy_above_hull_meV_per_atom": 12, "magnetic_order": "antiferromagnetic"}, "notes_on_the_results": {"notes": ["Within 1.5 eV of the Fermi level the density of states, per eV and atom and averaged over about 0.1 eV, is highest (1.56) at the lower end of that range. Within 1.5 eV of the Fermi level it is lowest (0.11) at +0.40 eV."]}, "run_times": {"this_property": ["Our DFT code, r²SCAN single point with density of states, 2 runs (30 atoms, 147 k-points, 720-point k-mesh for the density of states, spin-polarised): 6.4 to 6.5 min each on 16 vCPUs (AMD EPYC).", "Of these, the runs added for the analysis of the shells (methods run: r²SCAN) used 1.7 vCPU-hours.", "Of these, the runs added for the analysis of the Fermi level (methods run: r²SCAN) used 1.7 vCPU-hours.", "A calculation may also rest on runs that weren't added for it."]}}